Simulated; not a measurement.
{"formula": "Hf2I3Br3", "space_group": "P-62m", "property": "relaxed structure and formation energy", "method": {"name": "r²SCAN+rVV10", "program": "our DFT code", "known_error": "On crystals of molecules or chains in our tests, it missed measured formation enthalpies by 0.07 eV per atom and volumes by 3% on average. Its competing phases and elements may have used any of our builds. Put on one zero, their energies agreed within 0.13 meV per atom in nine of ten, but about one magnetic run in fifty ended in another state."}, "notes": ["A learned potential took the relaxation's first steps, and DFT finished it. No distortion of lower symmetry was looked for, except any that an order of spins or orbitals brings, so the crystal may be unstable against one.", "The values with spin–orbit coupling rest on a further run, with no atom moved. All the others leave it out. In our tests on six compounds, our DFT code and VASP differed by 0.01 eV per atom on average in the coupling's effect on the formation energy.", "The hull is built from a list of measured and predicted phases of these elements, in the same method. Most of those were relaxed by a learned potential and then loosely by DFT, which in a few left the potential's cell as it was.", "In our tests the cohesive energies of 22 transition metals missed by 0.4 eV per atom on average, and a compound carries its elements' errors in proportion.", "The formation energy is relative to hcp Hf, solid I₂ and solid Br₂.", "Our list of phases has no other structure of this formula, so none was compared."], "caution": "Some of these results are doubtful; see the notes after them.", "values": {"formation_energy_eV_per_atom": -1.236, "energy_above_hull_meV_per_atom": 9, "cohesive_energy_eV_per_atom": 4.01, "band_gap_eV": 0.15, "gap_is_direct": false, "least_direct_gap_eV": 0.33, "density_g_per_cm3": 5.81, "volume_Å3_per_atom": 34.94, "magnetic_order": "none", "formation_energy_with_spin_orbit_eV_per_atom": -1.226, "band_gap_with_spin_orbit_eV": 0.13, "least_direct_gap_with_spin_orbit_eV": 0.29, "dimensions_of_bonding": 1, "is_polar": false, "nearest_neighbours_Å": {"Hf–Br": 2.7, "Hf–I": 2.86}, "neighbours": {"Hf": "3 Br at 2.70 Å, 3 I at 2.86 Å and 2 Hf at 3.04 and 3.26 Å [HfBr₃I₃ octahedron, angles 87 to 94°]", "I": "2 Hf at 2.86 Å (64° apart)", "Br": "2 Hf at 2.70 Å (74° apart)"}, "lowest_mixture_of_other_formulas": [{"formula": "HfI3", "space_group": "P6_3/mcm", "share_of_atoms": 0.5, "formation_energy_eV_per_atom": -0.999, "structure_is_from": "the Materials Project"}, {"formula": "HfBr4", "space_group": "P2/c", "share_of_atoms": 0.417, "formation_energy_eV_per_atom": -1.57, "structure_is_by_analogy": true}, {"formula": "HfBr", "space_group": "R-3m", "share_of_atoms": 0.083, "formation_energy_eV_per_atom": -1.107, "structure_is_by_analogy": true}], "energy_above_that_mixture_meV_per_atom": 9}, "structure": {"cell": {"a": 7.158, "c": 6.3}, "sites": [["Hf", "2e", 0, 0, 0.241], ["I", "3f", 0.3379, 0, 0], ["Br", "3g", 0.6993, 0, 0.5]], "relaxed_in": "r²SCAN+rVV10", "before_relaxation": {"source": "a guess, made by putting other elements into another crystal's structure, and relaxing or resizing it with learned potentials", "space_group": "P-62m", "cell": {"a": 7.349, "c": 6.383}, "sites": [["Hf", "2e", 0, 0, 0.2391], ["I", "3f", 0.3288, 0, 0], ["Br", "3g", 0.7096, 0, 0.5]]}}, "notes_on_the_results": {"notes": ["With a gap as narrow as this crystal's, r²SCAN+rVV10 can put the wrong valley lowest, as it does in Ge.", "Through its 3 I and 3 Br, Hf shares faces with 2 Hf.", "The strongest bonds, judged by their lengths, form chains, and the shortest contact between those is I–Br at 4.08 Å.", "The relaxed crystal is itself among the listed phases, one built by analogy with a form of Zr₂I₃Br₃.", "No lower state came from starting with parallel or opposed spins.", "The band gap is indirect, from L to M. The least direct gap lies at L.", "Spin–orbit coupling changes the gap by at most a third, and on average narrows the direct gaps by under a third of the least one, so the bands are taken not to be inverted by it.", "In r²SCAN+rVV10, a gap as narrow as this crystal's is often half the real one, or less."]}, "run_times": {"relaxation_and_ground_state": ["The learned potential PET-MAD, first guess at the structure, which DFT may not use (8 atoms): 8 s on 4 vCPUs (AMD EPYC).", "Our DFT code, r²SCAN+rVV10 single point, 10 runs: from 9 s (8 atoms, 4×4×4 k-mesh) to 39 s (16 atoms, 48 k-points, spin-polarised, light settings) on 4 vCPUs (Intel Xeon), summing to 3.5 min.", "Our DFT code, r²SCAN+rVV10 single point, 2 runs (16 atoms, spin-polarised, light settings): 7 s (40 k-points) and 23 s (48 k-points) on 16 vCPUs.", "Our DFT code, r²SCAN+rVV10 relaxation (8 atoms, 80 k-points, 9 steps): 32 s on 4 vCPUs (Intel Xeon).", "Our DFT code, r²SCAN+rVV10 relaxation (8 atoms, 392 k-points, 8 steps): 14 s on 16 vCPUs (AMD EPYC).", "Our DFT code, r²SCAN+rVV10 single point with band energies (8 atoms, 5×5×5 k-mesh, bands at 70 k-points): 7 s on 16 vCPUs (AMD EPYC).", "Our DFT code, r²SCAN+rVV10 single point with band energies, 2 runs (8 atoms, 5×5×5 k-mesh): 18 s (bands at 19 k-points) and 18 s (bands at 9 k-points) on 4 vCPUs (Intel Xeon).", "Our DFT code, r²SCAN+rVV10+SOC single point with band energies, 2 runs (8 atoms, 4×4×4 k-mesh): 9 s (with a search for the band edges over many further k-points) and 29 s (bands at 10 k-points) on 16 vCPUs.", "Together these used 43 vCPU-minutes."]}}